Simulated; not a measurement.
{"formula": "CdSiP2", "space_group": "I-42d", "property": "relaxed structure and ground state", "method": {"name": "AM05", "program": "VASP 6.6.1", "in_general": "The crystal is relaxed with density functional theory in VASP, a plane-wave PAW code, using AM05, a GGA functional, with spin. DFT starts from a learned potential's guess (PET-MAD or PET-OMat) where that lies near the starting structure, and from the starting structure too where the guess goes far. A few collinear magnetic orders are tried wherever a moment survives, and the relaxation keeps the starting symmetry unless such an order lowers it. All this is at 0 K, for perfectly ordered crystals, without zero-point energy, spin–orbit coupling, a Hubbard U or long-range dispersion forces. VASP gives the energies, forces and stresses, and our own optimiser moves the atoms and the cell, with the stress corrected for the finite cutoff."}, "structure": {"cell": {"a": 5.644, "c": 10.531}, "sites": [["Cd", "4a", 0, 0, 0], ["Si", "4b", 0, 0, 0.5], ["P", "8d", 0.2928, 0.25, 0.125]], "relaxed_in": "AM05", "starting_structure": "a calculated one from the Open Quantum Materials Database", "before_relaxation": {"space_group": "I-42d", "cell": {"a": 5.714, "c": 10.494}, "sites": [["Cd", "4a", 0, 0, 0], ["Si", "4b", 0, 0, 0.5], ["P", "8d", 0.296, 0.25, 0.125]]}}, "values": {"volume_Å3_per_atom": 20.96, "density_g_per_cm3": 4.01, "formation_energy_eV_per_atom": -0.216, "band_gap_eV": 1.32, "least_direct_gap_eV": 1.32, "magnetic_order": "none"}, "notes_on_the_results": {"notes": ["Relaxed CdSiP₂: space group I-42d, 8 atoms in the primitive cell, 20.96 Å³ per atom, 4.01 g/cm³", "Neighbours: Cd has 4 P at 2.54 Å [CdP₄ tetrahedron, angles 106 to 118°]. Si has 4 P at 2.26 Å [SiP₄ tetrahedron]. P has 2 Si at 2.26 Å (118° apart) and 2 Cd at 2.54 Å. The shortest Cd–Cd distance is 3.86 Å, Cd–Si 3.86 Å and Si–Si 3.86 Å.", "Formation energy: −0.216 eV per atom, from hcp Cd (space group P6_3/mmc), Si (space group Fd-3m) and black P (space group Cmce; measured enthalpies start from red P or else from white P, which lies higher).", "Magnetism: no moments survive from a start with parallel spins.", "Band gap (AM05): 1.32 eV, direct, at Γ."]}, "run_times": {"this_calculation": ["VASP, AM05 single point, 2 runs (8 atoms): 25 s (32 k-points, spin-polarised, light settings) and 35 s (147 k-points) on 16 vCPUs (AMD EPYC).", "The learned potential PET-OMat, finite-difference Hessian to precondition DFT's relaxation (8 atoms): 7 s on 4 vCPUs (AMD EPYC).", "VASP, AM05 relaxation (8 atoms, 32 k-points, 3 steps): 38 s on 16 vCPUs (AMD EPYC).", "VASP, AM05 single point with band energies (8 atoms, 75 k-points, bands at 72 k-points): 51 s on 16 vCPUs (AMD EPYC).", "Together these used 40 vCPU-minutes."]}}